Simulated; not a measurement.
{"material": "amorphous Ti₀.₉Hf₀.₁O₁.₂₂N₀.₅₂ on GaN", "family": "amorphous insulators on GaN and silicon carbide", "design": {"channel": "GaN", "host": "Ti", "guest": "Hf", "share": 0.1, "nitrogen": 0.3}, "what": "one periodic stack of amorphous Ti₀.₉Hf₀.₁O₁.₂₂N₀.₅₂ and GaN(0001), with two interfaces", "formula": "Ga120Hf4Ti37H18N144O55", "method": "Quenched from the melt with the learned potential PET-MAD, and partly relaxed in r²SCAN with the channel's inner planes held. The barriers use this stack's line-up, HSE06 edges for the channel, and dielectric-dependent PBE0 edges for the vibrating glass. The channel is two mirrored halves, whose backs are capped with hydrogen and face each other across a gap.", "check_against_measurements": {"summary": "Barriers for holes were compared with 18 photoemission values from three groups, mostly of simple oxides on GaN. A change of insulator within one group's values was 0.63 eV off, against 1.03 eV for predicting no change, but among the metal oxides alone it was hardly better than predicting no change. Barriers for electrons failed the same check (1.6 eV off, no better than no change), and oxynitrides, the interface's own dipole and the other properties are unchecked.", "properties": {"barrier for holes": {"bar": "missed, with an error in a change of 0.63 eV, where 0.5 was allowed and predicting no change gives 1.03", "least_change_taken_as_resolved": "0.65 eV"}}, "failed": {"barrier for electrons": "an error in a change of 1.63 eV, against a bar of 0.50 and 1.60 for predicting no change"}}, "known_limit": "Against 12 measured cases on GaN and SiC, ten of this method's conduction edges were within about 0.8 eV, as often high as low. MgO's was about 3 eV too low, and that of an oxide of Al and Ti 1.5 eV too high. So a change in the barrier for electrons between insulators was no better than predicting none.", "caveats": ["By our own rule, a cell is partly crystallised if its cations' strongest Bragg peak is over half a perfect crystal's. Glassy ones have 0.15 to 0.4 of it, and some lie between.", "The hybrid's gaps of these glasses can miss those of real films by about 2 eV either way. Silica's is 9.9 eV against a measured 8.9 (Afanas'ev and Stesmans, 2000), and MgO's barriers on GaN are 2.3 eV for holes and 0.1 for electrons, against a measured 1.2 and 2.8 (Supardan and colleagues, 2019)."], "against_photoemission": "This very pair wasn't compared. In the check's TiO₂ on GaN, the insulator's conduction edge over the channel's valence edge is 0.53 eV above one group's measured value, and the barrier for holes is 0.34 eV above one group's measured value. Nitrogen moves the valence edge, and this design may miss by another amount.", "quench_ps": 13.8, "partly_crystallised": false, "strongest_bragg_peak_of_the_cations": 0.315, "barriers_ev": {"electrons": 0.423, "holes": -0.36}, "r2scan_gap_at_one_k_point_ev": 1.922, "largest_force_left_ev_angstrom": 0.088, "structure_from_learned_potential": {"lattice_angstrom": [[9.567, 5.524, 0.0], [-9.567, 5.524, 0.0], [0.0, 0.0, 44.444]], "sites_fractional": [["Ga", 0.9931, 0.4963, 0.6309], ["Ga", 0.158, 0.8306, 0.6308], ["Ga", 0.9908, 0.9966, 0.6328], ["Ga", 0.16, 0.3301, 0.6314], ["Ga", 0.3228, 0.6587, 0.6289], ["Ga", 0.3234, 0.1604, 0.6316], ["Ga", 0.4936, 0.4933, 0.6315], ["Ga", 0.6597, 0.8294, 0.6285], ["Ga", 0.4917, 0.9968, 0.6329], ["Ga", 0.6603, 0.3285, 0.6312], ["Ga", 0.8286, 0.6643, 0.6311], ["Ga", 0.8276, 0.1667, 0.6314], ["N", 0.1585, 0.6641, 0.6165], ["N", 0.3266, 0.9961, 0.6171], ["N", 0.1582, 0.1623, 0.6171], ["N", 0.3296, 0.4955, 0.6162], ["N", 0.4917, 0.8298, 0.6167], ["N", 0.4929, 0.3261, 0.617], ["N", 0.6596, 0.662, 0.617], ["N", 0.8269, 0.9992, 0.6169], ["N", 0.6595, 0.1618, 0.6173], ["N", 0.8265, 0.4947, 0.6165], ["N", 0.9922, 0.8323, 0.6164], ["N", 0.9937, 0.33, 0.6167], ["Ga", 0.1652, 0.6665, 0.5726], ["Ga", 0.3328, 0.9997, 0.5731], ["Ga", 0.1655, 0.1659, 0.5732], ["Ga", 0.3333, 0.4991, 0.5726], ["Ga", 0.4989, 0.8335, 0.5727], ["Ga", 0.4991, 0.3322, 0.573], ["Ga", 0.6659, 0.6655, 0.5728], ["Ga", 0.8337, 0.0007, 0.5728], ["Ga", 0.6658, 0.166, 0.5732], ["Ga", 0.8326, 0.4992, 0.5728], ["Ga", 0.999, 0.8336, 0.5729], ["Ga", 0.9994, 0.333, 0.5729], ["N", 0.0, 0.5, 0.5585], ["N", 0.1667, 0.8333, 0.5585], ["N", 0.0, 0.0, 0.5585], ["N", 0.1667, 0.3333, 0.5585], ["N", 0.3333, 0.6667, 0.5585], ["N", 0.3333, 0.1667, 0.5585], ["N", 0.5, 0.5, 0.5585], ["N", 0.6667, 0.8333, 0.5585], ["N", 0.5, 0.0, 0.5585], ["N", 0.6667, 0.3333, 0.5585], ["N", 0.8333, 0.6667, 0.5585], ["N", 0.8333, 0.1667, 0.5585], ["Ga", 0.0, 0.5, 0.5144], ["Ga", 0.1667, 0.8333, 0.5144], ["Ga", 0.0, 0.0, 0.5144], ["Ga", 0.1667, 0.3333, 0.5144], ["Ga", 0.3333, 0.6667, 0.5144], ["Ga", 0.3333, 0.1667, 0.5144], ["Ga", 0.5, 0.5, 0.5144], ["Ga", 0.6667, 0.8333, 0.5144], ["Ga", 0.5, 0.0, 0.5144], ["Ga", 0.6667, 0.3333, 0.5144], ["Ga", 0.8333, 0.6667, 0.5144], ["Ga", 0.8333, 0.1667, 0.5144], ["N", 0.1667, 0.6667, 0.5], ["N", 0.3333, 1.0, 0.5], ["N", 0.1667, 0.1667, 0.5], ["N", 0.3333, 0.5, 0.5], ["N", 0.5, 0.8333, 0.5], ["N", 0.5, 0.3333, 0.5], ["N", 0.6667, 0.6667, 0.5], ["N", 0.8333, 1.0, 0.5], ["N", 0.6667, 0.1667, 0.5], ["N", 0.8333, 0.5, 0.5], ["N", 0.0, 0.8333, 0.5], ["N", 1.0, 0.3333, 0.5], ["Ga", 0.1667, 0.6667, 0.456], ["Ga", 0.3333, 1.0, 0.456], ["Ga", 0.1667, 0.1667, 0.456], ["Ga", 0.3333, 0.5, 0.456], ["Ga", 0.5, 0.8333, 0.456], ["Ga", 0.5, 0.3333, 0.456], ["Ga", 0.6667, 0.6667, 0.456], ["Ga", 0.8333, 1.0, 0.456], ["Ga", 0.6667, 0.1667, 0.456], ["Ga", 0.8333, 0.5, 0.456], ["Ga", 0.0, 0.8333, 0.456], ["Ga", 1.0, 0.3333, 0.456], ["N", 0.0, 0.5, 0.4416], ["N", 0.1667, 0.8333, 0.4416], ["N", 0.0, 0.0, 0.4416], ["N", 0.1667, 0.3333, 0.4416], ["N", 0.3333, 0.6667, 0.4416], ["N", 0.3333, 0.1667, 0.4416], ["N", 0.5, 0.5, 0.4416], ["N", 0.6667, 0.8333, 0.4416], ["N", 0.5, 0.0, 0.4416], ["N", 0.6667, 0.3333, 0.4416], ["N", 0.8333, 0.6667, 0.4416], ["N", 0.8333, 0.1667, 0.4416], ["Ga", 0.0, 0.5, 0.3976], ["Ga", 0.1667, 0.8333, 0.3976], ["Ga", 0.0, 0.0, 0.3976], ["Ga", 0.1667, 0.3333, 0.3976], ["Ga", 0.3333, 0.6667, 0.3976], ["Ga", 0.3333, 0.1667, 0.3976], ["Ga", 0.5, 0.5, 0.3976], ["Ga", 0.6667, 0.8333, 0.3976], ["Ga", 0.5, 0.0, 0.3976], ["Ga", 0.6667, 0.3333, 0.3976], ["Ga", 0.8333, 0.6667, 0.3976], ["Ga", 0.8333, 0.1667, 0.3976], ["N", 0.1667, 0.6667, 0.3832], ["N", 0.3333, 1.0, 0.3832], ["N", 0.1667, 0.1667, 0.3832], ["N", 0.3333, 0.5, 0.3832], ["N", 0.5, 0.8333, 0.3832], ["N", 0.5, 0.3333, 0.3832], ["N", 0.6667, 0.6667, 0.3832], ["N", 0.8333, 1.0, 0.3832], ["N", 0.6667, 0.1667, 0.3832], ["N", 0.8333, 0.5, 0.3832], ["N", 0.0, 0.8333, 0.3832], ["N", 1.0, 0.3333, 0.3832], ["H", 0.3333, 1.0, 0.3602], ["H", 0.1667, 0.1667, 0.3602], ["H", 0.3333, 0.5, 0.3602], ["H", 0.5, 0.8333, 0.3602], ["H", 0.6667, 0.6667, 0.3602], ["H", 0.6667, 0.1667, 0.3602], ["H", 0.8333, 0.5, 0.3602], ["H", 0.0, 0.8333, 0.3602], ["H", 1.0, 0.3333, 0.3602], ["Ga", 0.0042, 0.5046, 0.9973], ["Ga", 0.1703, 0.8337, 0.999], ["Ga", 0.0012, 0.001, 0.0067], ["Ga", 0.1697, 0.3405, 0.0006], ["Ga", 0.3351, 0.6688, 0.0046], ["Ga", 0.338, 0.1643, 0.0023], ["Ga", 0.499, 0.4916, 0.9968], ["Ga", 0.6635, 0.8307, 0.9986], ["Ga", 0.5016, 0.0006, 0.0024], ["Ga", 0.6718, 0.3331, 0.9979], ["Ga", 0.8346, 0.6647, 0.0012], ["Ga", 0.8364, 0.1715, 0.9981], ["N", 0.1656, 0.6685, 0.0152], ["N", 0.3319, 0.9962, 0.0157], ["N", 0.1693, 0.1701, 0.0134], ["N", 0.3413, 0.5015, 0.0148], ["N", 0.5039, 0.8357, 0.0161], ["N", 0.5039, 0.3322, 0.0143], ["N", 0.6638, 0.6635, 0.0126], ["N", 0.8327, 0.0, 0.0128], ["N", 0.6689, 0.1667, 0.0142], ["N", 0.8377, 0.4996, 0.0148], ["N", 0.0035, 0.835, 0.0144], ["N", 0.0026, 0.3371, 0.0142], ["Ga", 0.1649, 0.6662, 0.0587], ["Ga", 0.3328, 0.9986, 0.0591], ["Ga", 0.1684, 0.1689, 0.0591], ["Ga", 0.3355, 0.5, 0.0587], ["Ga", 0.501, 0.8341, 0.0593], ["Ga", 0.5022, 0.3347, 0.0581], ["Ga", 0.6653, 0.6656, 0.0575], ["Ga", 0.8311, 0.0002, 0.0585], ["Ga", 0.6674, 0.1678, 0.0581], ["Ga", 0.8342, 0.499, 0.0581], ["Ga", 0.0006, 0.8318, 0.0591], ["Ga", 0.0, 0.3346, 0.0579], ["N", 0.0, 0.5, 0.0728], ["N", 0.1667, 0.8333, 0.0728], ["N", 0.0, 0.0, 0.0728], ["N", 0.1667, 0.3333, 0.0728], ["N", 0.3333, 0.6667, 0.0728], ["N", 0.3333, 0.1667, 0.0728], ["N", 0.5, 0.5, 0.0728], ["N", 0.6667, 0.8333, 0.0728], ["N", 0.5, 0.0, 0.0728], ["N", 0.6667, 0.3333, 0.0728], ["N", 0.8333, 0.6667, 0.0728], ["N", 0.8333, 0.1667, 0.0728], ["Ga", 0.0, 0.5, 0.1169], ["Ga", 0.1667, 0.8333, 0.1169], ["Ga", 0.0, 0.0, 0.1169], ["Ga", 0.1667, 0.3333, 0.1169], ["Ga", 0.3333, 0.6667, 0.1169], ["Ga", 0.3333, 0.1667, 0.1169], ["Ga", 0.5, 0.5, 0.1169], ["Ga", 0.6667, 0.8333, 0.1169], ["Ga", 0.5, 0.0, 0.1169], ["Ga", 0.6667, 0.3333, 0.1169], ["Ga", 0.8333, 0.6667, 0.1169], ["Ga", 0.8333, 0.1667, 0.1169], ["N", 0.1667, 0.6667, 0.1313], ["N", 0.3333, 1.0, 0.1313], ["N", 0.1667, 0.1667, 0.1313], ["N", 0.3333, 0.5, 0.1313], ["N", 0.5, 0.8333, 0.1313], ["N", 0.5, 0.3333, 0.1313], ["N", 0.6667, 0.6667, 0.1313], ["N", 0.8333, 1.0, 0.1313], ["N", 0.6667, 0.1667, 0.1313], ["N", 0.8333, 0.5, 0.1313], ["N", 0.0, 0.8333, 0.1313], ["N", 1.0, 0.3333, 0.1313], ["Ga", 0.1667, 0.6667, 0.1753], ["Ga", 0.3333, 1.0, 0.1753], ["Ga", 0.1667, 0.1667, 0.1753], ["Ga", 0.3333, 0.5, 0.1753], ["Ga", 0.5, 0.8333, 0.1753], ["Ga", 0.5, 0.3333, 0.1753], ["Ga", 0.6667, 0.6667, 0.1753], ["Ga", 0.8333, 1.0, 0.1753], ["Ga", 0.6667, 0.1667, 0.1753], ["Ga", 0.8333, 0.5, 0.1753], ["Ga", 0.0, 0.8333, 0.1753], ["Ga", 1.0, 0.3333, 0.1753], ["N", 0.0, 0.5, 0.1897], ["N", 0.1667, 0.8333, 0.1897], ["N", 0.0, 0.0, 0.1897], ["N", 0.1667, 0.3333, 0.1897], ["N", 0.3333, 0.6667, 0.1897], ["N", 0.3333, 0.1667, 0.1897], ["N", 0.5, 0.5, 0.1897], ["N", 0.6667, 0.8333, 0.1897], ["N", 0.5, 0.0, 0.1897], ["N", 0.6667, 0.3333, 0.1897], ["N", 0.8333, 0.6667, 0.1897], ["N", 0.8333, 0.1667, 0.1897], ["Ga", 0.0, 0.5, 0.2338], ["Ga", 0.1667, 0.8333, 0.2338], ["Ga", 0.0, 0.0, 0.2338], ["Ga", 0.1667, 0.3333, 0.2338], ["Ga", 0.3333, 0.6667, 0.2338], ["Ga", 0.3333, 0.1667, 0.2338], ["Ga", 0.5, 0.5, 0.2338], ["Ga", 0.6667, 0.8333, 0.2338], ["Ga", 0.5, 0.0, 0.2338], ["Ga", 0.6667, 0.3333, 0.2338], ["Ga", 0.8333, 0.6667, 0.2338], ["Ga", 0.8333, 0.1667, 0.2338], ["N", 0.1667, 0.6667, 0.2482], ["N", 0.3333, 1.0, 0.2482], ["N", 0.1667, 0.1667, 0.2482], ["N", 0.3333, 0.5, 0.2482], ["N", 0.5, 0.8333, 0.2482], ["N", 0.5, 0.3333, 0.2482], ["N", 0.6667, 0.6667, 0.2482], ["N", 0.8333, 1.0, 0.2482], ["N", 0.6667, 0.1667, 0.2482], ["N", 0.8333, 0.5, 0.2482], ["N", 0.0, 0.8333, 0.2482], ["N", 1.0, 0.3333, 0.2482], ["H", 0.3333, 1.0, 0.2711], ["H", 0.1667, 0.1667, 0.2711], ["H", 0.3333, 0.5, 0.2711], ["H", 0.5, 0.8333, 0.2711], ["H", 0.6667, 0.6667, 0.2711], ["H", 0.6667, 0.1667, 0.2711], ["H", 0.8333, 0.5, 0.2711], ["H", 0.0, 0.8333, 0.2711], ["H", 1.0, 0.3333, 0.2711], ["O", 0.4569, 0.1574, 0.7812], ["Ti", 0.1131, 0.9857, 0.697], ["N", 0.4525, 0.2761, 0.726], ["Ti", 0.8763, 0.2246, 0.7933], ["N", 0.6658, 0.1132, 0.7856], ["O", 0.6537, 0.3138, 0.6741], ["O", 0.9856, 0.3585, 0.7223], ["N", 0.0181, 0.8266, 0.7235], ["O", 0.6322, 0.4428, 0.7772], ["O", 0.9762, 0.8049, 0.8437], ["N", 0.475, 0.6431, 0.8572], ["N", 0.0849, 0.3943, 0.9052], ["O", 0.9541, 0.0297, 0.833], ["O", 0.8493, 0.5264, 0.9131], ["Ti", 0.8164, 0.025, 0.8614], ["O", 0.2078, 0.3937, 0.9609], ["O", 0.6865, 0.8885, 0.8042], ["Ti", 0.8146, 0.3201, 0.703], ["N", 0.8187, 0.6356, 0.6726], ["Hf", 0.4488, 0.0015, 0.8082], ["O", 0.7377, 0.236, 0.8948], ["O", 0.1758, 0.1788, 0.9253], ["O", 0.8497, 0.3592, 0.771], ["O", 0.3268, 0.689, 0.9636], ["O", 0.1701, 0.8466, 0.9554], ["Ti", 0.7679, 0.2903, 0.8515], ["Ti", 0.3211, 0.151, 0.7521], ["O", 0.3171, 0.6575, 0.671], ["N", 0.081, 0.3715, 0.785], ["Ti", 0.1503, 0.4817, 0.6959], ["O", 0.8282, 0.7582, 0.7698], ["O", 0.2185, 0.6633, 0.8688], ["Ti", 0.1042, 0.2401, 0.7542], ["O", 0.5, 0.4444, 0.9542], ["O", 0.4625, 0.3364, 0.8406], ["N", 0.8307, 0.1789, 0.8362], ["Ti", 0.6508, 0.2702, 0.7672], ["O", 0.9811, 0.7896, 0.9035], ["N", 0.1243, 0.6472, 0.7235], ["Ti", 0.1303, 0.2387, 0.8912], ["O", 0.551, 0.7076, 0.7636], ["O", 0.8245, 0.4853, 0.7164], ["O", 0.8535, 0.2011, 0.9581], ["O", 0.9431, 0.1094, 0.8902], ["O", 0.77, 0.8219, 0.8607], ["O", 0.8183, 0.1624, 0.6746], ["Ti", 0.4837, 0.564, 0.8933], ["Ti", 0.3426, 0.9866, 0.936], ["Hf", 0.8606, 0.3461, 0.9321], ["O", 0.0392, 0.9349, 0.7943], ["N", 0.9655, 0.9906, 0.6761], ["Hf", 0.3166, 0.3245, 0.699], ["O", 0.2213, 0.8841, 0.7734], ["O", 0.4117, 0.759, 0.7242], ["O", 0.6649, 0.6135, 0.9048], ["O", 0.6287, 0.833, 0.958], ["O", 0.19, 0.1274, 0.8648], ["O", 0.9091, 0.1111, 0.7691], ["Ti", 0.6511, 0.9531, 0.7666], ["O", 0.4618, 0.8937, 0.7705], ["Ti", 0.654, 0.6129, 0.7631], ["N", 0.2624, 0.4411, 0.73], ["Ti", 0.4733, 0.8084, 0.9397], ["Ti", 0.8306, 0.7069, 0.8775], ["N", 0.6554, 0.1989, 0.7263], ["Ti", 0.805, 0.9971, 0.6903], ["O", 0.4951, 0.4588, 0.6729], ["N", 0.4169, 0.1498, 0.905], ["N", 0.3967, 0.6515, 0.9121], ["O", 0.3002, 0.1453, 0.6736], ["O", 0.3464, 0.1418, 0.9614], ["N", 0.1759, 0.3588, 0.673], ["Ti", 0.2188, 0.3632, 0.8091], ["Ti", 0.1042, 0.9827, 0.8345], ["N", 0.7024, 0.3549, 0.9562], ["Ti", 0.0385, 0.5134, 0.7586], ["Ti", 0.3653, 0.2654, 0.9301], ["Ti", 0.56, 0.0749, 0.8893], ["O", 0.9794, 0.6249, 0.7765], ["N", 0.5331, 0.1202, 0.8515], ["Ti", 0.5054, 0.6994, 0.8173], ["O", 0.2328, 0.6474, 0.7709], ["N", 0.4025, 0.897, 0.9074], ["Ti", 0.3834, 0.1706, 0.8609], ["O", 0.6401, 0.5887, 0.7237], ["O", 0.9979, 0.4934, 0.6728], ["Ti", 0.1037, 0.4751, 0.8671], ["N", 0.8463, 0.6646, 0.9592], ["O", 0.6494, 0.8459, 0.6711], ["N", 0.1632, 0.1411, 0.7252], ["N", 0.3657, 0.536, 0.7988], ["Ti", 0.2824, 0.8109, 0.743], ["O", 0.703, 0.339, 0.8176], ["O", 0.1603, 0.3539, 0.8507], ["Ti", 0.0252, 0.8004, 0.7654], ["Ti", 0.6764, 0.4994, 0.6932], ["Ti", 0.7019, 0.5101, 0.939], ["Ti", 0.4075, 0.7655, 0.8729], ["Ti", 0.4923, 0.1414, 0.7022], ["O", 0.2881, 0.0141, 0.8315], ["Ti", 0.4712, 0.8179, 0.6866], ["O", 0.7485, 0.5462, 0.8539], ["O", 0.4337, 0.825, 0.8298], ["O", 0.335, 0.004, 0.7249], ["Ti", 0.9923, 0.6885, 0.9354], ["Ti", 0.3552, 0.5927, 0.7575], ["O", 0.4737, 0.9785, 0.9607], ["Hf", 0.834, 0.8355, 0.8129], ["O", 0.6285, 0.9519, 0.878], ["O", 0.7272, 0.9653, 0.7269], ["N", 0.0367, 0.5307, 0.9538], ["O", 0.938, 0.4505, 0.8566], ["Ti", 0.1975, 0.5185, 0.9381], ["N", 0.4773, 0.9824, 0.6759], ["O", 0.3602, 0.3746, 0.896], ["N", 0.2281, 0.2345, 0.7815], ["Ti", 0.6311, 0.4559, 0.8229], ["O", 0.6482, 0.637, 0.8116], ["O", 0.1241, 0.8281, 0.672], ["Ti", 0.9944, 0.6781, 0.6974]]}, "structure_after_r2scan": {"lattice_angstrom": [[9.567, 5.524, 0.0], [-9.567, 5.524, 0.0], [0.0, 0.0, 44.444]], "sites_fractional": [["Ga", 0.9963, 0.4966, 0.6309], ["Ga", 0.1617, 0.8315, 0.6311], ["Ga", 0.9956, 0.9973, 0.6334], ["Ga", 0.1646, 0.332, 0.6314], ["Ga", 0.3269, 0.6604, 0.6289], ["Ga", 0.3268, 0.1616, 0.6315], ["Ga", 0.4983, 0.4954, 0.6314], ["Ga", 0.6635, 0.831, 0.6288], ["Ga", 0.4956, 0.9996, 0.6328], ["Ga", 0.664, 0.3297, 0.6314], ["Ga", 0.8334, 0.6658, 0.6316], ["Ga", 0.8315, 0.1676, 0.6314], ["N", 0.1616, 0.6648, 0.6166], ["N", 0.3296, 0.9973, 0.6171], ["N", 0.1615, 0.1632, 0.6172], ["N", 0.3342, 0.4977, 0.6161], ["N", 0.4956, 0.8318, 0.6168], ["N", 0.4964, 0.3274, 0.6171], ["N", 0.6642, 0.6639, 0.6172], ["N", 0.8312, 0.0002, 0.6172], ["N", 0.6637, 0.1637, 0.6173], ["N", 0.8298, 0.4958, 0.6166], ["N", 0.9964, 0.8336, 0.6166], ["N", 0.9975, 0.3309, 0.6166], ["Ga", 0.1655, 0.6667, 0.5728], ["Ga", 0.333, 0.9998, 0.5732], ["Ga", 0.1658, 0.166, 0.5734], ["Ga", 0.3338, 0.4993, 0.5726], ["Ga", 0.4993, 0.8338, 0.5728], ["Ga", 0.4995, 0.3322, 0.5732], ["Ga", 0.6665, 0.6658, 0.573], ["Ga", 0.8343, 0.0009, 0.5731], ["Ga", 0.6663, 0.1663, 0.5733], ["Ga", 0.8329, 0.4993, 0.573], ["Ga", 0.9994, 0.8338, 0.5731], ["Ga", 0.9998, 0.3331, 0.5729], ["N", 0.0, 0.5, 0.5585], ["N", 0.1667, 0.8333, 0.5585], ["N", 0.0, 0.0, 0.5585], ["N", 0.1667, 0.3333, 0.5585], ["N", 0.3333, 0.6667, 0.5585], ["N", 0.3333, 0.1667, 0.5585], ["N", 0.5, 0.5, 0.5585], ["N", 0.6667, 0.8333, 0.5585], ["N", 0.5, 0.0, 0.5585], ["N", 0.6667, 0.3333, 0.5585], ["N", 0.8333, 0.6667, 0.5585], ["N", 0.8333, 0.1667, 0.5585], ["Ga", 0.0, 0.5, 0.5144], ["Ga", 0.1667, 0.8333, 0.5144], ["Ga", 0.0, 0.0, 0.5144], ["Ga", 0.1667, 0.3333, 0.5144], ["Ga", 0.3333, 0.6667, 0.5144], ["Ga", 0.3333, 0.1667, 0.5144], ["Ga", 0.5, 0.5, 0.5144], ["Ga", 0.6667, 0.8333, 0.5144], ["Ga", 0.5, 0.0, 0.5144], ["Ga", 0.6667, 0.3333, 0.5144], ["Ga", 0.8333, 0.6667, 0.5144], ["Ga", 0.8333, 0.1667, 0.5144], ["N", 0.1667, 0.6667, 0.5], ["N", 0.3333, 1.0, 0.5], ["N", 0.1667, 0.1667, 0.5], ["N", 0.3333, 0.5, 0.5], ["N", 0.5, 0.8333, 0.5], ["N", 0.5, 0.3333, 0.5], ["N", 0.6667, 0.6667, 0.5], ["N", 0.8333, 1.0, 0.5], ["N", 0.6667, 0.1667, 0.5], ["N", 0.8333, 0.5, 0.5], ["N", 0.0, 0.8333, 0.5], ["N", 1.0, 0.3333, 0.5], ["Ga", 0.1667, 0.6667, 0.456], ["Ga", 0.3333, 1.0, 0.456], ["Ga", 0.1667, 0.1667, 0.456], ["Ga", 0.3333, 0.5, 0.456], ["Ga", 0.5, 0.8333, 0.456], ["Ga", 0.5, 0.3333, 0.456], ["Ga", 0.6667, 0.6667, 0.456], ["Ga", 0.8333, 1.0, 0.456], ["Ga", 0.6667, 0.1667, 0.456], ["Ga", 0.8333, 0.5, 0.456], ["Ga", 0.0, 0.8333, 0.456], ["Ga", 1.0, 0.3333, 0.456], ["N", 0.0, 0.5, 0.4416], ["N", 0.1667, 0.8333, 0.4416], ["N", 0.0, 0.0, 0.4416], ["N", 0.1667, 0.3333, 0.4416], ["N", 0.3333, 0.6667, 0.4416], ["N", 0.3333, 0.1667, 0.4416], ["N", 0.5, 0.5, 0.4416], ["N", 0.6667, 0.8333, 0.4416], ["N", 0.5, 0.0, 0.4416], ["N", 0.6667, 0.3333, 0.4416], ["N", 0.8333, 0.6667, 0.4416], ["N", 0.8333, 0.1667, 0.4416], ["Ga", 0.0, 0.5, 0.3976], ["Ga", 0.1667, 0.8333, 0.3976], ["Ga", 0.0, 0.0, 0.3976], ["Ga", 0.1667, 0.3333, 0.3976], ["Ga", 0.3333, 0.6667, 0.3976], ["Ga", 0.3333, 0.1667, 0.3976], ["Ga", 0.5, 0.5, 0.3976], ["Ga", 0.6667, 0.8333, 0.3976], ["Ga", 0.5, 0.0, 0.3976], ["Ga", 0.6667, 0.3333, 0.3976], ["Ga", 0.8333, 0.6667, 0.3976], ["Ga", 0.8333, 0.1667, 0.3976], ["N", 0.1667, 0.6667, 0.3832], ["N", 0.3333, 1.0, 0.3832], ["N", 0.1667, 0.1667, 0.3832], ["N", 0.3333, 0.5, 0.3832], ["N", 0.5, 0.8333, 0.3832], ["N", 0.5, 0.3333, 0.3832], ["N", 0.6667, 0.6667, 0.3832], ["N", 0.8333, 1.0, 0.3832], ["N", 0.6667, 0.1667, 0.3832], ["N", 0.8333, 0.5, 0.3832], ["N", 0.0, 0.8333, 0.3832], ["N", 1.0, 0.3333, 0.3832], ["H", 0.3333, 1.0, 0.3602], ["H", 0.1667, 0.1667, 0.3602], ["H", 0.3333, 0.5, 0.3602], ["H", 0.5, 0.8333, 0.3602], ["H", 0.6667, 0.6667, 0.3602], ["H", 0.6667, 0.1667, 0.3602], ["H", 0.8333, 0.5, 0.3602], ["H", 0.0, 0.8333, 0.3602], ["H", 1.0, 0.3333, 0.3602], ["Ga", 0.0064, 0.5074, 0.9971], ["Ga", 0.1724, 0.8365, 0.9988], ["Ga", 0.0027, 0.0031, 0.0062], ["Ga", 0.1713, 0.3434, 0.0003], ["Ga", 0.3368, 0.6713, 0.0042], ["Ga", 0.3396, 0.167, 0.0017], ["Ga", 0.5013, 0.4943, 0.9966], ["Ga", 0.6649, 0.8332, 0.9985], ["Ga", 0.5029, 0.0028, 0.0021], ["Ga", 0.6734, 0.3356, 0.9974], ["Ga", 0.8366, 0.6669, 0.0011], ["Ga", 0.8382, 0.1742, 0.9979], ["N", 0.1678, 0.6713, 0.0152], ["N", 0.3337, 0.9992, 0.0156], ["N", 0.1708, 0.1725, 0.0133], ["N", 0.343, 0.5045, 0.0148], ["N", 0.5052, 0.838, 0.0161], ["N", 0.5053, 0.3344, 0.0142], ["N", 0.6659, 0.6661, 0.0128], ["N", 0.8343, 0.0024, 0.0129], ["N", 0.6707, 0.1691, 0.0141], ["N", 0.8393, 0.5019, 0.0148], ["N", 0.0055, 0.8375, 0.0144], ["N", 0.0044, 0.3394, 0.0142], ["Ga", 0.1651, 0.6665, 0.0585], ["Ga", 0.333, 0.999, 0.0589], ["Ga", 0.1687, 0.1693, 0.0588], ["Ga", 0.3358, 0.5005, 0.0585], ["Ga", 0.501, 0.8344, 0.0592], ["Ga", 0.5024, 0.3348, 0.0579], ["Ga", 0.6653, 0.6658, 0.0573], ["Ga", 0.8312, 0.0005, 0.0582], ["Ga", 0.6675, 0.1681, 0.0579], ["Ga", 0.8343, 0.4992, 0.0579], ["Ga", 0.0009, 0.8321, 0.0589], ["Ga", 0.0003, 0.335, 0.0577], ["N", 0.0, 0.5, 0.0728], ["N", 0.1667, 0.8333, 0.0728], ["N", 0.0, 0.0, 0.0728], ["N", 0.1667, 0.3333, 0.0728], ["N", 0.3333, 0.6667, 0.0728], ["N", 0.3333, 0.1667, 0.0728], ["N", 0.5, 0.5, 0.0728], ["N", 0.6667, 0.8333, 0.0728], ["N", 0.5, 0.0, 0.0728], ["N", 0.6667, 0.3333, 0.0728], ["N", 0.8333, 0.6667, 0.0728], ["N", 0.8333, 0.1667, 0.0728], ["Ga", 0.0, 0.5, 0.1169], ["Ga", 0.1667, 0.8333, 0.1169], ["Ga", 0.0, 0.0, 0.1169], ["Ga", 0.1667, 0.3333, 0.1169], ["Ga", 0.3333, 0.6667, 0.1169], ["Ga", 0.3333, 0.1667, 0.1169], ["Ga", 0.5, 0.5, 0.1169], ["Ga", 0.6667, 0.8333, 0.1169], ["Ga", 0.5, 0.0, 0.1169], ["Ga", 0.6667, 0.3333, 0.1169], ["Ga", 0.8333, 0.6667, 0.1169], ["Ga", 0.8333, 0.1667, 0.1169], ["N", 0.1667, 0.6667, 0.1313], ["N", 0.3333, 1.0, 0.1313], ["N", 0.1667, 0.1667, 0.1313], ["N", 0.3333, 0.5, 0.1313], ["N", 0.5, 0.8333, 0.1313], ["N", 0.5, 0.3333, 0.1313], ["N", 0.6667, 0.6667, 0.1313], ["N", 0.8333, 1.0, 0.1313], ["N", 0.6667, 0.1667, 0.1313], ["N", 0.8333, 0.5, 0.1313], ["N", 0.0, 0.8333, 0.1313], ["N", 1.0, 0.3333, 0.1313], ["Ga", 0.1667, 0.6667, 0.1753], ["Ga", 0.3333, 1.0, 0.1753], ["Ga", 0.1667, 0.1667, 0.1753], ["Ga", 0.3333, 0.5, 0.1753], ["Ga", 0.5, 0.8333, 0.1753], ["Ga", 0.5, 0.3333, 0.1753], ["Ga", 0.6667, 0.6667, 0.1753], ["Ga", 0.8333, 1.0, 0.1753], ["Ga", 0.6667, 0.1667, 0.1753], ["Ga", 0.8333, 0.5, 0.1753], ["Ga", 0.0, 0.8333, 0.1753], ["Ga", 1.0, 0.3333, 0.1753], ["N", 0.0, 0.5, 0.1897], ["N", 0.1667, 0.8333, 0.1897], ["N", 0.0, 0.0, 0.1897], ["N", 0.1667, 0.3333, 0.1897], ["N", 0.3333, 0.6667, 0.1897], ["N", 0.3333, 0.1667, 0.1897], ["N", 0.5, 0.5, 0.1897], ["N", 0.6667, 0.8333, 0.1897], ["N", 0.5, 0.0, 0.1897], ["N", 0.6667, 0.3333, 0.1897], ["N", 0.8333, 0.6667, 0.1897], ["N", 0.8333, 0.1667, 0.1897], ["Ga", 0.0, 0.5, 0.2338], ["Ga", 0.1667, 0.8333, 0.2338], ["Ga", 0.0, 0.0, 0.2338], ["Ga", 0.1667, 0.3333, 0.2338], ["Ga", 0.3333, 0.6667, 0.2338], ["Ga", 0.3333, 0.1667, 0.2338], ["Ga", 0.5, 0.5, 0.2338], ["Ga", 0.6667, 0.8333, 0.2338], ["Ga", 0.5, 0.0, 0.2338], ["Ga", 0.6667, 0.3333, 0.2338], ["Ga", 0.8333, 0.6667, 0.2338], ["Ga", 0.8333, 0.1667, 0.2338], ["N", 0.1667, 0.6667, 0.2482], ["N", 0.3333, 1.0, 0.2482], ["N", 0.1667, 0.1667, 0.2482], ["N", 0.3333, 0.5, 0.2482], ["N", 0.5, 0.8333, 0.2482], ["N", 0.5, 0.3333, 0.2482], ["N", 0.6667, 0.6667, 0.2482], ["N", 0.8333, 1.0, 0.2482], ["N", 0.6667, 0.1667, 0.2482], ["N", 0.8333, 0.5, 0.2482], ["N", 0.0, 0.8333, 0.2482], ["N", 1.0, 0.3333, 0.2482], ["H", 0.3333, 1.0, 0.2711], ["H", 0.1667, 0.1667, 0.2711], ["H", 0.3333, 0.5, 0.2711], ["H", 0.5, 0.8333, 0.2711], ["H", 0.6667, 0.6667, 0.2711], ["H", 0.6667, 0.1667, 0.2711], ["H", 0.8333, 0.5, 0.2711], ["H", 0.0, 0.8333, 0.2711], ["H", 1.0, 0.3333, 0.2711], ["O", 0.4667, 0.1684, 0.7816], ["Ti", 0.1313, 0.9999, 0.6974], ["N", 0.467, 0.2897, 0.7256], ["Ti", 0.8858, 0.2302, 0.7934], ["N", 0.6741, 0.1199, 0.7852], ["O", 0.6632, 0.3191, 0.6743], ["O", 0.997, 0.3619, 0.7227], ["N", 0.0551, 0.8383, 0.7258], ["O", 0.643, 0.4539, 0.7772], ["O", 0.9772, 0.8081, 0.8437], ["N", 0.482, 0.6526, 0.857], ["N", 0.0919, 0.4045, 0.905], ["O", 0.9591, 0.0365, 0.8344], ["O", 0.8537, 0.5316, 0.9135], ["Ti", 0.8173, 0.0308, 0.8621], ["O", 0.2105, 0.4005, 0.961], ["O", 0.6929, 0.8967, 0.8039], ["Ti", 0.8281, 0.3265, 0.703], ["N", 0.8343, 0.6435, 0.6731], ["Hf", 0.4406, 0.0015, 0.8065], ["O", 0.743, 0.2445, 0.8943], ["O", 0.1806, 0.1899, 0.9251], ["O", 0.8612, 0.367, 0.771], ["O", 0.3293, 0.6958, 0.9635], ["O", 0.1712, 0.8498, 0.9558], ["Ti", 0.7738, 0.2982, 0.8512], ["Ti", 0.3382, 0.1681, 0.752], ["O", 0.3252, 0.6633, 0.6707], ["N", 0.0918, 0.3817, 0.7854], ["Ti", 0.1581, 0.4857, 0.6957], ["O", 0.844, 0.77, 0.7702], ["O", 0.2252, 0.6739, 0.8685], ["Ti", 0.1155, 0.2491, 0.7542], ["O", 0.5051, 0.45, 0.9545], ["O", 0.4665, 0.3453, 0.839], ["N", 0.8338, 0.1832, 0.8363], ["Ti", 0.6641, 0.2762, 0.7679], ["O", 0.9876, 0.7946, 0.9035], ["N", 0.1375, 0.6445, 0.7215], ["Ti", 0.1325, 0.2474, 0.8909], ["O", 0.5645, 0.718, 0.7619], ["O", 0.8394, 0.4925, 0.7164], ["O", 0.857, 0.2068, 0.958], ["O", 0.9455, 0.1201, 0.8907], ["O", 0.774, 0.8293, 0.8613], ["O", 0.828, 0.1654, 0.6745], ["Ti", 0.4907, 0.5735, 0.8929], ["Ti", 0.3463, 0.9926, 0.9358], ["Hf", 0.8646, 0.3512, 0.9318], ["O", 0.0526, 0.9507, 0.7959], ["N", 0.9769, 0.9936, 0.677], ["Hf", 0.3298, 0.3358, 0.6984], ["O", 0.2394, 0.8928, 0.7768], ["O", 0.4171, 0.773, 0.7238], ["O", 0.6705, 0.6202, 0.905], ["O", 0.6312, 0.8381, 0.9583], ["O", 0.196, 0.1374, 0.8655], ["O", 0.9242, 0.1205, 0.7696], ["Ti", 0.6563, 0.9592, 0.7662], ["O", 0.4673, 0.8974, 0.7703], ["Ti", 0.6685, 0.6243, 0.7629], ["N", 0.2782, 0.4537, 0.7291], ["Ti", 0.4768, 0.8148, 0.9394], ["Ti", 0.8362, 0.7139, 0.8768], ["N", 0.6684, 0.2065, 0.7262], ["Ti", 0.8145, 0.001, 0.6904], ["O", 0.5087, 0.4669, 0.6727], ["N", 0.4227, 0.1573, 0.905], ["N", 0.404, 0.6592, 0.9122], ["O", 0.3067, 0.1495, 0.6736], ["O", 0.3464, 0.146, 0.961], ["N", 0.1867, 0.363, 0.6728], ["Ti", 0.2315, 0.3771, 0.809], ["Ti", 0.1078, 0.9901, 0.8364], ["N", 0.7055, 0.3595, 0.9559], ["Ti", 0.0491, 0.5188, 0.7581], ["Ti", 0.3694, 0.2736, 0.9297], ["Ti", 0.5623, 0.0853, 0.8891], ["O", 0.9959, 0.636, 0.7756], ["N", 0.5357, 0.1279, 0.8514], ["Ti", 0.5146, 0.7115, 0.8172], ["O", 0.2408, 0.6561, 0.7699], ["N", 0.4032, 0.9026, 0.9073], ["Ti", 0.3896, 0.1817, 0.8604], ["O", 0.6595, 0.6005, 0.7236], ["O", 0.003, 0.4903, 0.6726], ["Ti", 0.1112, 0.4863, 0.8666], ["N", 0.8487, 0.6716, 0.9592], ["O", 0.6573, 0.8516, 0.6712], ["N", 0.1754, 0.1508, 0.7253], ["N", 0.3757, 0.5508, 0.7978], ["Ti", 0.2831, 0.8173, 0.7427], ["O", 0.7081, 0.345, 0.8173], ["O", 0.1691, 0.3652, 0.8506], ["Ti", 0.0407, 0.8139, 0.7679], ["Ti", 0.6909, 0.5071, 0.6934], ["Ti", 0.7067, 0.5166, 0.9385], ["Ti", 0.4145, 0.7772, 0.8725], ["Ti", 0.5059, 0.1509, 0.7028], ["O", 0.2919, 0.0237, 0.8323], ["Ti", 0.4782, 0.8253, 0.6863], ["O", 0.7503, 0.5508, 0.8543], ["O", 0.4416, 0.8352, 0.8301], ["O", 0.3506, 0.0189, 0.7262], ["Ti", 0.9966, 0.6957, 0.9354], ["Ti", 0.3687, 0.6067, 0.7563], ["O", 0.4775, 0.9852, 0.9607], ["Hf", 0.8424, 0.847, 0.8128], ["O", 0.6296, 0.9583, 0.8788], ["O", 0.738, 0.9725, 0.727], ["N", 0.0395, 0.5353, 0.9539], ["O", 0.9453, 0.4583, 0.8555], ["Ti", 0.2012, 0.5253, 0.9382], ["N", 0.4863, 0.9904, 0.6757], ["O", 0.3708, 0.3826, 0.8956], ["N", 0.2429, 0.2499, 0.7811], ["Ti", 0.6374, 0.4641, 0.8221], ["O", 0.6581, 0.648, 0.8113], ["O", 0.1349, 0.8325, 0.6723], ["Ti", 0.0093, 0.6859, 0.6984]]}, "definitions": "The barrier for holes is the channel's valence edge less the insulator's, and that for electrons is the insulator's conduction edge less the channel's. By our own rule, the glass's valence edge passes over one filled level for every 20 anions, which in oxides usually puts it 0.2 to 0.7 eV under the highest, and with nitrogen can put it further. Its conduction edge passes over up to as many empty levels that are spread over fewer than ten atoms.", "run_times": ["r²SCAN and HSE06 on the channel's crystal (4 atoms): 11 s on 16 vCPUs (Intel Xeon).", "melt, quench and vibrations of the glass with PET-MAD, 6 runs (107 atoms): 2,542 to 2,657 s each on 4 vCPUs (AMD EPYC).", "r²SCAN relaxation of the glass in the DFT code, 5 runs (107 atoms): 123 to 407 s each on 16 vCPUs (AMD EPYC).", "levels of the glass in the DFT code, once with HSE06 and twice with dielectric-dependent PBE0, 5 runs (107 atoms): 309 to 614 s each on 16 vCPUs (AMD EPYC).", "r²SCAN relaxation of the glass in the DFT code, with no result: 246 s on 16 vCPUs (AMD EPYC).", "melt and quench of the insulator on the channel with PET-MAD, 10 runs (288 atoms): 973 to 1,714 s each on 16 vCPUs (AMD EPYC, Intel Xeon).", "r²SCAN relaxation of the stack in the DFT code, 10 runs (378 atoms): 378 to 1,213 s each on 16 vCPUs (AMD EPYC, Intel Xeon)."]}